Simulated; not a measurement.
{"formula": "LaFeGe2O7", "space_group": "P2_1/c", "property": "orbital make-up of the electronic states", "method": {"name": "r²SCAN+U (U = 2.5 eV on Fe), with Löwdin's projections of the states", "program": "our DFT code", "known_error": "In our tests on eleven compounds of Cr to Ni, VASP's U, which acts on other orbitals than our DFT code's, gave the d states 1 to 9 points more of the valence edge, in one made the lowest empty state another band's, and moved the d states' centre up by up to 0.4 eV and the anion's p down by up to 0.6 in the five where those were compared, while another choice of orbitals often changes a share by 10 to 60% of itself."}, "notes": ["Our DFT code projects the states on free atoms' orbitals, made orthogonal by Löwdin's method, and our own script averages over energy, so counts and shares are approximate.", "A shell's centre is the mean energy of the middle 80% of its filled states, over all its element's atoms, and its marks are the means around their 10% and 90% points. Its count includes its share of the bonds, so a formally empty shell has one too.", "What a shell has below the lowest energy that is counted, as in the 2s bands of N, O and F, is left out, so its count can be short.", "Energies are from the valence-band top, and states are counted down to −12 eV, or −17 for Ge 4s. A shell may have gaps between its marks, so its centre is a mean and needn't be a level. Weight in a distant band can pull a mark far out, and the centre too.", "The U lowers the filled states of the shell that it acts on and raises the empty ones, so these figures depend on its size.", "The shares of the highest filled and the lowest empty state are means over any states that are degenerate with them. Those within 0.3 eV can differ, since a flatter band nearby can outweigh that state.", "The rest of the states lies in shells that aren't named, such as most elements' outer s, or in no orbital, as between the atoms. Most metals' empty p shells aren't projected on, so their neighbours' counts and shares take in part of that weight.", "The d shell of La is wide enough to take in part of the neighbours' states, so its weight in the filled states can be too high.", "The f shell of La is empty in the free atom, so its count is mixed in from other states, and its weight in the filled states depends much on the projection.", "The remaining notes are on the crystal's structure and ground state.", "In our tests on oxides, the gap in r²SCAN with a U missed measured ones by 0.5 eV on average, and was about as often too wide as too narrow.", "r²SCAN+U can choose the wrong magnetic order, or give one to a crystal that really has none."], "values": {"filled_shells": {"La 5d": {"electrons_per_atom": 1.1, "centre_eV": -2.79, "lower_mark_eV": -5.2, "upper_mark_eV": -1.2}, "La 4f": {"electrons_per_atom": 0.2, "centre_eV": -1.91, "lower_mark_eV": -4.5, "upper_mark_eV": -0.7}, "Fe 3d": {"electrons_per_atom": 5.6, "centre_eV": -5.42, "lower_mark_eV": -7.0, "upper_mark_eV": -1.6}, "Ge 4s": {"electrons_per_atom": 0.5, "centre_eV": -7.17, "lower_mark_eV": -8.3, "upper_mark_eV": -4.6}, "Ge 4p": {"electrons_per_atom": 1.0, "centre_eV": -4.01, "lower_mark_eV": -5.9, "upper_mark_eV": -2.2}, "O 2p": {"electrons_per_atom": 5.0, "centre_eV": -2.36, "lower_mark_eV": -5.6, "upper_mark_eV": -0.6}}, "shares_within_0.3_eV_of_the_valence_band_top_percent": {"O 2p": 84, "Fe 3d": 11, "La 5d": 1, "Ge 4p": 1, "the rest": 3}, "shares_within_0.3_eV_of_the_conduction_band_bottom_percent": {"Fe 3d": 86, "O 2p": 9, "Ge 4s": 1, "Ge 4p": 1, "La 4f": 1, "La 5d": 1, "the rest": 2}, "shares_of_the_highest_filled_state_percent": {"O 2p": 80, "Fe 3d": 14, "La 5d": 1, "Ge 4p": 1, "the rest": 3}, "shares_of_the_lowest_empty_state_percent": {"Fe 3d": 87, "O 2p": 6, "Ge 4s": 2, "Ge 4p": 1, "La 4f": 1, "the rest": 2}}, "structure": {"cell": {"a": 7.335, "b": 6.677, "c": 13.113, "beta": 117.28}, "sites": [["La", "4e", 0.239, 0.1467, 0.4764], ["Fe", "4e", 0.2135, 0.1041, 0.7325], ["Ge", "4e", 0.214, 0.6569, 0.4588], ["Ge", "4e", 0.2961, 0.5914, 0.7187], ["O", "4e", 0.0086, 0.6701, 0.9206], ["O", "4e", 0.1556, 0.6856, 0.1863], ["O", "4e", 0.2055, 0.0455, 0.873], ["O", "4e", 0.2195, 0.1048, 0.2786], ["O", "4e", 0.2504, 0.5061, 0.5784], ["O", "4e", 0.4094, 0.6788, 0.9837], ["O", "4e", 0.4385, 0.1275, 0.6985]], "relaxed_in": "r²SCAN+U (U = 2.5 eV on Fe)", "starting_structure": "a calculated one from the Materials Project"}, "ground_state": {"method": "r²SCAN+U", "program": "our DFT code", "energy_above_hull_meV_per_atom": 3, "magnetic_order": "antiferromagnetic"}, "run_times": {"this_property": ["Our DFT code, r²SCAN+U single point with density of states (88 atoms, 3×3×3 k-mesh, 180-point k-mesh for the density of states, spin-polarised): 33 min on 16 vCPUs (AMD EPYC)."]}}